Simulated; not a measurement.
{"formula": "Sr2ZnWO6", "space_group": "Fm-3m", "property": "Seebeck coefficient against doping and temperature", "of": {"carriers": "holes"}, "method": {"name": "Boltzmann equation at a constant relaxation time, on r²SCAN's bands with spin–orbit coupling", "program": "The DFT code and BoltzTraP2 26.3.1", "known_error": "In our only tests with gaps over 1 eV in r²SCAN, on three oxides and TiCoSb, whose gaps reach 2.2 eV, it fell short of all 14 measured coefficients, typically by a third."}, "notes": ["BoltzTraP2 interpolated the bands from 98 k-points that symmetry leaves distinct, and misses further points near the edges by about 1 meV.", "Each mass is that of one parabolic band with as many holes and the same conductivity or Seebeck coefficient.", "While one sign of carrier conducts, the coefficient depends on how the relaxation time changes with energy, and not on its length. The second set of values has scattering in proportion to the density of states, which in doped crystals missed measurements by more, nearly always falling short, and sometimes had the wrong sign.", "Doping only moves the Fermi level in the static crystal's bands, which is crude at 10²¹ per cm³. Phonon drag and polarons are left out, and whether the crystal can be so doped or so heated isn't calculated.", "The remaining notes are on the crystal's structure and ground state.", "A real form can lie above another if it is made at high pressure or temperature. DFT can also misrank two forms, as r²SCAN puts rutile above anatase, and hcp Co above bcc.", "In a wide-gap oxide of Ti, V, Nb, Ta, Mo or W, the gap in r²SCAN is typically 0 to 15% below the measured edge of absorption, by our tests.", "With spin–orbit coupling a gap in r²SCAN is usually too narrow, so it needn't be nearer the real one than the gap without."], "caution": "Some of these results are doubtful; see the notes after them.", "values": {"net_doping_per_cm3": [1e+18, 1e+19, 1e+20, 1e+21], "seebeck_coefficient_microvolt_per_K": {"300 K": [664, 468, 284, 130], "600 K": [772, 574, 377, 186], "900 K": [812, 613, 415, 219]}, "seebeck_coefficient_with_scattering_by_density_of_states_microvolt_per_K": {"300 K": [539, 343, 167, 95], "600 K": [693, 495, 304, 149], "900 K": [758, 560, 364, 180]}, "conductivity_over_relaxation_time_1e18_per_ohm_m_s": {"300 K": [0.031, 0.31, 3.0, 29], "600 K": [0.029, 0.29, 2.9, 28], "900 K": [0.027, 0.27, 2.7, 26]}, "fermi_level_below_the_valence_band_top_eV": {"300 K": [-0.12, -0.06, 0.0, 0.09], "600 K": [-0.32, -0.2, -0.07, 0.07], "900 K": [-0.53, -0.35, -0.17, 0.02]}, "conductivity_mass_in_electron_masses": {"300 K": [0.92, 0.92, 0.94, 0.97], "600 K": [0.98, 0.98, 0.98, 1.0], "900 K": [1.1, 1.1, 1.1, 1.1]}, "seebeck_mass_in_electron_masses": {"300 K": [3.8, 3.8, 4.2, 5.0], "600 K": [4.3, 4.3, 4.3, 4.3], "900 K": [3.9, 3.9, 3.9, 3.8]}, "highest_power_factor_over_relaxation_time_1e10_W_per_m_K2_s": {"300 K": 49, "600 K": 98, "900 K": 120}, "doping_at_that_power_factor_per_cm3": {"300 K": 9e+20, "600 K": 1e+21, "900 K": 1e+21}, "seebeck_coefficient_at_that_power_factor_microvolt_per_K": {"300 K": 138, "600 K": 186, "900 K": 219}, "gap_of_these_bands_eV": 3.17}, "structure": {"cell": {"a": 7.944}, "sites": [["Sr", "8c", 0.25, 0.25, 0.25], ["Zn", "4a", 0, 0, 0], ["W", "4b", 0.5, 0.5, 0.5], ["O", "24e", 0.2594, 0, 0]], "relaxed_in": "r²SCAN", "starting_structure": "a calculated one from the Materials Project"}, "ground_state": {"method": "r²SCAN", "program": "dft", "energy_above_hull_meV_per_atom": 12, "magnetic_order": "none"}, "notes_on_the_results": {"notes": ["The bands have a gap of 3.17 eV, against a gap of 3.28 eV without spin–orbit coupling.", "Within 0.3 eV of their top, the valence bands have maxima at L (4 valleys) and at L (4 valleys, 0.16 eV lower). Valleys with a barrier of under 15 meV between them count as one.", "The highest power factor is sought among the dopings of 10¹⁷ to 10²¹ per cm³ that give the coefficient the carriers' own sign, and leave the Fermi level within 0.5 eV of the gap. At 600 and 900 K it is still rising at one of those limits.", "The remaining notes are on the crystal's structure and ground state.", "The crystal lies 12 meV per atom above another structure of this formula, a measured one (COD 1563083) in space group P2_1/c."]}, "run_times": {"this_property": ["r²SCAN+SOC single point with band energies, 2 runs (10 atoms, 4×4×4 k-mesh): 13 s (bands at 20 k-points) and 13 s (bands at 22 k-points) on 4 vCPUs (AMD EPYC).", "r²SCAN+SOC single point with band energies (10 atoms, 4×4×4 k-mesh, bands at 96 k-points): 14 s on 16 vCPUs (AMD EPYC).", "BoltzTraP2, band interpolation and Boltzmann transport (10 atoms, 9 bands, 98 irreducible k-points): 8 s on 4 vCPUs (AMD EPYC).", "BoltzTraP2, band interpolation and search for valleys (10 atoms, 9 bands, 98 irreducible k-points): 4 s on 4 vCPUs (AMD EPYC).", "Together these used 6.3 vCPU-minutes."]}}